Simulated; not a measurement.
{"formula": "Ca", "space_group": "Fm-3m", "property": "the elastic constants, and the bulk, shear and Young's moduli", "method": {"name": "small strains, starting from the crystal as relaxed in vdW-DF3-opt2", "program": "VASP 6.6.1", "run_in": "vdW-DF3-opt2", "as_run": ["VASP strained the relaxed crystal, in vdW-DF3-opt2."], "in_general": "The cell is strained slightly along each independent direction, its atoms are relaxed, and the elastic constants are read from the stresses, in the ground state's own method and magnetic order. The moduli are Hill's means for a dense polycrystal at 0 K. They say how a perfect crystal gives at first, and nothing of when it yields or breaks. Our DFT code, VASP or ABINIT gives the forces and stresses, and our own scripts fit the constants to them. Outside our DFT code they also relax the atoms, and they correct VASP's stress for its cutoff."}, "notes": ["VASP strained the relaxed crystal, in vdW-DF3-opt2."], "structure": {"cell": {"a": 5.44}, "sites": [["Ca", "4a", 0, 0, 0]], "relaxed_in": "vdW-DF3-opt2", "starting_structure": "a measured one from the Crystallography Open Database"}, "values": {"bulk_modulus_in_GPa": 17, "shear_modulus_in_GPa": 7, "Young's_modulus_in_GPa": 19}, "notes_on_the_results": {"notes": ["Elastic constants in GPa (atoms relaxed under strains of about 2%): C₁₁ = 22.4, C₁₂ = 14.9, C₄₄ = 10.9.", "A polycrystal, by Hill's mean: bulk modulus 17.4 GPa, shear modulus 7.2 GPa, Young's modulus 18.9 GPa, Poisson's ratio 0.32."]}, "run_times": {"this_calculation": ["The learned potential PET-OMat, finite-difference Hessian to precondition DFT's relaxation, 2 runs (1 atom): 1 s each on 4 vCPUs (AMD EPYC).", "VASP, vdW-DF3-opt2 relaxation in a fixed cell for the elastic constants, 2 runs (1 atom, 21×21×21 k-mesh, 1 step): 63 to 65 s each on 16 vCPUs.", "Together these used 34 vCPU-minutes."]}}